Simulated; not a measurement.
{"formula": "ScNiRhPd", "space_group": "Pmmm", "property": "orbital make-up of the electronic states", "method": {"name": "r²SCAN, with Löwdin's projections of the states", "program": "our DFT code", "known_error": "In our tests on 61 crystals, our DFT code and VASP agreed within 0.05 eV on a centre and 1 point on a share nine times in ten, but another choice of orbitals often changes a share by 10 to 60% of itself, and typically moves a centre by 0.1 eV, or by 0.3 for an early metal's d and 0.7 for a metal's p."}, "notes": ["Our DFT code projects the states on free atoms' orbitals, made orthogonal by Löwdin's method, and our own script averages over energy, so counts and shares are approximate.", "A shell's centre is the mean energy of the middle 80% of its filled states, over all its element's atoms, and its marks are the means around their 10% and 90% points. Its count includes its share of the bonds, so a formally empty shell has one too.", "Energies are from the Fermi level, and states are counted down to −12 eV, or −17 for Sc 3d. A shell may have gaps between its marks, so its centre is a mean and needn't be a level. Weight in a distant band can pull a mark far out, and the centre too.", "Densities of states are of both spins, and are converged to about 5%, except beside narrow peaks and in dips. Those at the Fermi level are averaged over about 0.1 eV, so beside a steep edge they take in its tail.", "The rest of the states lies in shells that aren't named, such as most elements' outer s, or in no orbital, as between the atoms. Most metals' empty p shells aren't projected on, so their neighbours' counts and shares take in part of that weight.", "The d shell of Sc is wide enough to take in part of the neighbours' states, so its weight in the filled states and at the Fermi level can be too high.", "The remaining notes are on the crystal's structure and ground state.", "r²SCAN can give a metal moments that are too large, or that the real one lacks, and can choose the wrong order."], "structure": {"cell": {"a": 3.703, "b": 3.891, "c": 4}, "sites": [["Sc", "1a", 0, 0, 0], ["Ni", "1g", 0, 0.5, 0.5], ["Rh", "1f", 0.5, 0.5, 0], ["Pd", "1d", 0.5, 0, 0.5]], "relaxed_in": "r²SCAN", "starting_structure": "a calculated one from the Alexandria database"}, "values": {"filled_shells": {"Sc 3d": {"electrons_per_atom": 1.9, "centre_eV": -2.56, "lower_mark_eV": -4.6, "upper_mark_eV": -0.5}, "Ni 3d": {"electrons_per_atom": 8.8, "centre_eV": -1.72, "lower_mark_eV": -3.5, "upper_mark_eV": -0.6}, "Rh 4d": {"electrons_per_atom": 8.4, "centre_eV": -2.3, "lower_mark_eV": -4.3, "upper_mark_eV": -0.7}, "Pd 4d": {"electrons_per_atom": 9.3, "centre_eV": -3.41, "lower_mark_eV": -4.6, "upper_mark_eV": -1.4}}, "states_at_the_fermi_level_per_eV_per_atom": 0.66, "mean_states_per_eV_per_atom_in_ranges_from_the_fermi_level": {"−1.5 to 0 eV": 1.43, "−0.3 to 0 eV": 0.77, "0 to 0.3 eV": 0.64, "0 to 1.5 eV": 0.33}, "shares_at_the_fermi_level_percent": {"Ni 3d": 30, "Rh 4d": 25, "Sc 3d": 14, "Pd 4d": 9, "the rest": 23}, "states_at_the_fermi_level_per_eV_per_atom_of_its_element": {"Sc 3d": 0.38, "Ni 3d": 0.79, "Rh 4d": 0.65, "Pd 4d": 0.23}}, "ground_state": {"method": "r²SCAN", "program": "our DFT code", "energy_above_hull_meV_per_atom": 60, "magnetic_order": "ferromagnetic"}, "notes_on_the_results": {"notes": ["Within 1.5 eV of the Fermi level the density of states, per eV and atom and averaged over about 0.1 eV, is highest (2.12) at the lower end of that range. Within 1.5 eV of the Fermi level it is lowest (0.059) at +1.10 eV."]}, "run_times": {"this_property": ["Our DFT code, r²SCAN single point with density of states (4 atoms, 810 k-points, 4,896-point k-mesh for the density of states, spin-polarised): 32 s on 16 vCPUs (AMD EPYC)."]}}